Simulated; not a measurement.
{"material": "amorphous SiO₂/largely crystalline HfO₂ with an oxide layer of 50% Ba and 50% In", "family": "dipole layers between amorphous silica and largely crystalline hafnia", "design": {"dopant": "In", "codopant": "Ba", "share": 50}, "added_cations_1e14_per_cm2": {"Ba": 3.63, "In": 3.63}, "method": "Learned potentials made this structure. NEP89 quenched the two films, and PET-MAD relaxed them, and then, with every mass set to 25 u, melted the middle of the stack at 5000 K, held it at 3200 K for 4.5 ps, cooled it to 1400 K in 9 ps and then to 100 K, and relaxed it. r²SCAN at 500 eV (PAW, Γ point, dipole correction) then relaxed it for up to 12 steps, towards 0.12 eV/Å. Atoms tagged 0 stayed where the potentials put them, and those tagged 2 moved as one body. The undoped stacks' and crystalline oxides' values were calculated beforehand in the DFT code, with the same PAW files. A threshold shift is the vacuum step of a blank, which is the same stack with a layer of HfO₂, less this stack's.", "check_against_measurements": "This method missed its check: for six elements, differences between mean shifts were 0.32 V off, where 0.25 was allowed and predicting no change gives 0.44. That supports a large change's direction, and not its size. The other quantities are unchecked. No measured shift was compared for Ba. No measured shift was compared for In.", "limits": "There is no silicon channel, gate metal or fixed charge, and the layer was put at the interface by hand. The potentials have no explicit long-range electrostatics. PET-MAD's energies favour large dipoles more than r²SCAN's do, so it probably exaggerates differences between layers. The slab's free faces can set its gap. The melt's height is fixed by an assumed volume for each oxide, which the added thickness mostly repeats.", "note": "This is one small glass. Its step scatters from glass to glass by 0.6 to 1.2 V, depending on the layer, so only the mean of many is a prediction. A state's shares are as the DFT code divides it among the atoms, and another division would give other shares.", "zero_of_the_shifts": "The blank only adds HfO₂ to HfO₂, which should shift nothing, yet its vacuum step lies 0.26 ± 0.05 V from that of the stack with no layer, for an unknown cause. So the zero of these shifts is unsure by about that much, and those from the blank were mostly more negative than the measured ones.", "threshold_shift_of_all_cells_V": {"mean": -0.942, "standard_error": 0.076, "cells": 127, "mean_from_the_stack_with_no_layer": -0.672}, "r2SCAN": {"vacuum_step_hafnia_less_silica_eV": -2.683, "slab_gap_eV": 3.152, "highest_filled_state_shares": {"O": 0.93, "Si": 0.05, "Hf": 0.0, "In": 0.0, "Ba": 0.02}, "lowest_empty_state_shares": {"O": 0.57, "Si": 0.01, "Hf": 0.21, "In": 0.16, "Ba": 0.05}, "threshold_shift_V": 1.09, "largest_force_left_eV_per_angstrom": 0.068, "dopants": {"Ba": {"effective_coordination_number": 5.21, "oxygen_bond_angstrom": 2.692, "share_of_its_oxygens_on_Si": 0.48, "share_of_its_oxygens_on_Hf": 0.68}, "In": {"effective_coordination_number": 5.2, "oxygen_bond_angstrom": 2.151, "share_of_its_oxygens_on_Si": 0.32, "share_of_its_oxygens_on_Hf": 0.73}}, "Si_O_Si_bridges": 40, "oxygens_on_one_Si": 16, "O_O_bonds": 0}, "structure_from_the_learned_potentials": {"cell_angstrom": [10.5, 10.5, 29.0], "elements": "O O O Si O Si O Si O O O Si Si O Si O Si O O Si O O O Si Si O O O Si Si O Si O Si O Si O Si O Si O O Si O Si O O O O Si O O O O O O O O O O Si O Si O Si O O O O O Si O O O O O Hf O Hf Hf Hf Hf O O O O Hf O O Hf O O Hf O O Hf O O Hf O O O Hf O O O O Hf O Hf Hf O O O Hf O Hf O Hf O Hf O O Hf O O O O O O O O O O Hf Hf O Hf O Hf O O Hf O O O O O In Ba O In O O O Ba O In O Ba Ba In", "tags": "000101100101110000010110110111000110101010011011010010101100001101010001111121112211212122222212221121112121221222111212111222212112112122122112111111111111111111", "positions_angstrom": [[5.747, 2.725, 7.529], [1.735, 3.892, 5.56], [0.318, 4.396, 7.707], [6.077, 3.286, 9.035], [6.294, 5.914, 7.389], [4.477, 2.752, 13.846], [10.256, 5.417, 10.062], [0.259, 4.372, 6.08], [9.318, 0.576, 5.299], [6.995, 5.372, 12.412], [5.131, 6.697, 5.293], [8.988, 0.303, 11.11], [0.972, 4.929, 9.086], [10.336, 1.318, 14.387], [8.843, 1.992, 5.959], [10.344, 5.91, 5.676], [7.461, 5.685, 8.491], [9.013, 8.357, 5.939], [1.593, 8.544, 7.663], [6.564, 9.197, 10.88], [6.5, 4.325, 5.338], [5.768, 8.948, 9.502], [10.076, 10.363, 12.258], [5.953, 2.95, 5.94], [1.686, 7.872, 9.139], [6.57, 7.936, 11.872], [3.918, 0.04, 8.526], [1.858, 3.831, 9.906], [0.92, 8.854, 15.868], [4.316, 8.973, 8.827], [9.634, 3.344, 5.469], [9.035, 6.769, 6.141], [1.346, 0.962, 8.331], [0.157, 5.561, 11.631], [5.654, 2.167, 12.856], [6.416, 5.857, 5.76], [0.676, 8.245, 10.278], [2.049, 9.017, 6.18], [6.276, 2.072, 10.125], [10.226, 0.905, 8.362], [7.023, 6.37, 9.901], [4.352, 7.884, 7.632], [3.193, 3.701, 6.288], [1.887, 6.267, 8.844], [6.268, 6.393, 11.366], [0.735, 9.336, 5.323], [3.149, 8.404, 9.803], [4.662, 6.308, 11.509], [9.304, 1.963, 7.528], [6.404, 1.469, 11.619], [8.743, 6.346, 7.713], [9.842, 10.011, 7.635], [0.602, 9.255, 14.314], [4.4, 3.028, 5.375], [8.092, 9.618, 10.519], [3.531, 5.275, 6.769], [4.924, 4.205, 9.609], [1.748, 5.709, 11.896], [7.236, 1.981, 5.624], [2.794, 10.474, 6.288], [9.833, 9.723, 6.035], [7.792, 6.409, 5.185], [9.886, 10.322, 13.895], [8.027, 1.378, 11.876], [3.943, 6.858, 6.396], [9.864, 1.019, 9.95], [7.516, 4.09, 8.808], [9.874, 6.707, 12.51], [2.828, 7.73, 5.582], [3.059, 2.506, 7.411], [2.815, 0.906, 7.64], [5.831, 10.444, 11.624], [2.711, 3.403, 20.076], [8.743, 2.779, 20.144], [9.718, 0.987, 17.305], [9.507, 4.348, 15.023], [0.445, 5.637, 23.384], [1.81, 7.518, 15.954], [9.571, 2.548, 15.855], [7.755, 0.873, 19.783], [2.196, 8.301, 22.28], [7.444, 5.638, 23.384], [7.976, 6.486, 15.018], [3.768, 5.404, 17.903], [7.445, 6.89, 21.801], [1.949, 0.986, 18.671], [9.194, 8.301, 22.283], [8.453, 4.018, 17.446], [7.442, 4.166, 21.997], [5.691, 3.05, 22.286], [0.443, 9.416, 21.997], [9.193, 4.49, 23.812], [7.446, 0.385, 23.39], [7.442, 1.639, 21.809], [5.438, 0.362, 19.67], [0.444, 0.384, 23.391], [5.699, 9.738, 23.812], [2.194, 4.488, 23.814], [8.67, 5.441, 13.47], [4.059, 8.191, 17.724], [7.447, 9.418, 21.993], [6.092, 5.548, 19.577], [7.439, 3.989, 19.221], [8.894, 5.514, 19.699], [5.689, 1.682, 23.763], [0.374, 6.004, 17.813], [2.192, 6.93, 23.752], [0.146, 6.71, 19.715], [5.694, 6.933, 23.754], [3.943, 5.637, 23.382], [2.483, 6.99, 17.835], [3.941, 4.164, 21.994], [9.192, 9.736, 23.815], [9.196, 1.68, 23.763], [2.51, 1.474, 16.427], [7.426, 6.998, 17.622], [0.398, 10.215, 18.479], [2.191, 1.678, 23.765], [7.456, 7.139, 19.587], [5.691, 4.492, 23.808], [6.006, 1.906, 16.507], [5.485, 3.252, 20.146], [6.97, 2.098, 18.291], [2.192, 3.047, 22.289], [0.444, 6.889, 21.799], [3.944, 6.89, 21.799], [2.196, 9.735, 23.81], [4.138, 2.003, 17.466], [9.196, 6.931, 23.756], [7.56, 9.658, 18.505], [3.491, 3.57, 12.86], [0.444, 1.637, 21.807], [5.826, 8.215, 20.095], [5.938, 10.398, 16.596], [9.192, 3.049, 22.288], [4.026, 5.032, 19.861], [3.941, 1.638, 21.807], [5.697, 8.301, 22.28], [9.221, 8.055, 20.168], [3.946, 0.385, 23.39], [3.949, 9.417, 21.996], [1.246, 8.36, 18.986], [5.52, 9.38, 18.421], [0.444, 4.164, 21.997], [10.011, 4.224, 12.348], [1.765, 10.11, 16.492], [5.312, 3.395, 15.133], [10.086, 8.859, 16.826], [3.894, 1.737, 19.588], [1.157, 2.397, 12.144], [2.196, 6.104, 19.797], [3.491, 4.714, 10.985], [7.755, 1.733, 15.602], [3.528, 1.636, 14.655], [8.517, 9.779, 14.479], [2.108, 8.17, 12.289], [9.598, 0.235, 19.854], [8.205, 10.074, 16.479], [1.106, 2.796, 16.446], [0.482, 3.317, 18.94], [5.596, 6.147, 15.84], [9.083, 5.909, 16.675]]}, "structure_after_r2SCAN": {"cell_angstrom": [10.5, 10.5, 29.0], "elements": "O O O Si O Si O Si O O O Si Si O Si O Si O O Si O O O Si Si O O O Si Si O Si O Si O Si O Si O Si O O Si O Si O O O O Si O O O O O O O O O O Si O Si O Si O O O O O Si O O O O O Hf O Hf Hf Hf Hf O O O O Hf O O Hf O O Hf O O Hf O O Hf O O O Hf O O O O Hf O Hf Hf O O O Hf O Hf O Hf O Hf O O Hf O O O O O O O O O O Hf Hf O Hf O Hf O O Hf O O O O O In Ba O In O O O Ba O In O Ba Ba In", "tags": "000101100101110000010110110111000110101010011011010010101100001101010001111121112211212122222212221121112121221222111212111222212112112122122112111111111111111111", "positions_angstrom": [[5.747, 2.725, 7.529], [1.735, 3.892, 5.56], [0.318, 4.396, 7.707], [6.064, 3.312, 9.018], [6.294, 5.914, 7.389], [4.48, 2.92, 13.744], [10.268, 5.494, 10.011], [0.259, 4.372, 6.08], [9.318, 0.576, 5.299], [7.005, 5.444, 12.406], [5.131, 6.697, 5.293], [8.967, 0.389, 11.069], [0.976, 4.966, 9.056], [10.317, 1.512, 14.268], [8.843, 1.992, 5.959], [10.344, 5.91, 5.676], [7.461, 5.685, 8.491], [9.013, 8.357, 5.939], [1.593, 8.544, 7.663], [6.569, 9.254, 10.866], [6.5, 4.325, 5.338], [5.756, 8.963, 9.514], [10.069, 10.461, 12.196], [5.953, 2.95, 5.94], [1.689, 7.886, 9.132], [6.638, 7.996, 11.859], [3.918, 0.04, 8.526], [1.858, 3.88, 9.887], [0.935, 9.097, 15.796], [4.312, 8.974, 8.822], [9.634, 3.344, 5.469], [9.035, 6.769, 6.141], [1.346, 0.962, 8.331], [0.204, 5.7, 11.562], [5.651, 2.25, 12.818], [6.416, 5.857, 5.76], [0.658, 8.282, 10.242], [2.049, 9.017, 6.18], [6.224, 2.09, 10.098], [10.226, 0.905, 8.362], [7.046, 6.398, 9.89], [4.352, 7.884, 7.632], [3.193, 3.701, 6.288], [1.92, 6.285, 8.831], [6.296, 6.462, 11.344], [0.735, 9.336, 5.323], [3.142, 8.417, 9.803], [4.697, 6.408, 11.481], [9.304, 1.963, 7.528], [6.392, 1.525, 11.595], [8.743, 6.346, 7.713], [9.842, 10.011, 7.635], [0.583, 9.464, 14.252], [4.4, 3.028, 5.375], [8.079, 9.709, 10.47], [3.531, 5.275, 6.769], [4.928, 4.264, 9.57], [1.792, 5.873, 11.804], [7.236, 1.981, 5.624], [2.794, 10.474, 6.288], [9.833, 9.723, 6.035], [7.792, 6.409, 5.185], [9.865, 10.508, 13.82], [8.018, 1.467, 11.838], [3.943, 6.858, 6.396], [9.868, 1.091, 9.932], [7.516, 4.09, 8.808], [9.92, 6.863, 12.423], [2.828, 7.73, 5.582], [3.059, 2.506, 7.411], [2.815, 0.906, 7.64], [5.843, 10.491, 11.634], [2.741, 3.697, 19.937], [8.774, 3.092, 19.997], [9.729, 1.24, 17.212], [9.581, 4.585, 14.942], [0.482, 5.963, 23.227], [1.844, 7.774, 15.841], [9.613, 2.775, 15.723], [7.78, 1.174, 19.645], [2.233, 8.628, 22.122], [7.481, 5.964, 23.227], [8.046, 6.712, 14.89], [3.823, 5.687, 17.748], [7.482, 7.216, 21.643], [1.968, 1.254, 18.555], [9.231, 8.627, 22.125], [8.494, 4.301, 17.323], [7.48, 4.492, 21.839], [5.728, 3.376, 22.129], [0.48, 9.743, 21.839], [9.23, 4.816, 23.654], [7.483, 0.712, 23.233], [7.479, 1.966, 21.651], [5.462, 0.659, 19.565], [0.481, 0.711, 23.233], [5.736, 10.065, 23.654], [2.231, 4.814, 23.657], [8.722, 5.609, 13.378], [4.069, 8.492, 17.614], [7.484, 9.745, 21.836], [6.129, 5.866, 19.419], [7.475, 4.301, 19.075], [8.92, 5.825, 19.554], [5.726, 2.008, 23.605], [0.431, 6.281, 17.689], [2.23, 7.256, 23.595], [0.186, 7.008, 19.577], [5.731, 7.259, 23.597], [3.98, 5.964, 23.225], [2.527, 7.255, 17.708], [3.978, 4.491, 21.837], [9.229, 10.063, 23.657], [9.233, 2.006, 23.605], [2.531, 1.711, 16.338], [7.468, 7.286, 17.464], [0.407, 10.48, 18.392], [2.229, 2.004, 23.608], [7.495, 7.466, 19.418], [5.729, 4.818, 23.651], [6.03, 2.165, 16.371], [5.507, 3.564, 19.998], [6.988, 2.4, 18.156], [2.229, 3.374, 22.132], [0.481, 7.216, 21.642], [3.982, 7.216, 21.642], [2.234, 10.062, 23.652], [4.168, 2.276, 17.348], [9.234, 7.257, 23.599], [7.569, 9.925, 18.406], [3.498, 3.706, 12.745], [0.481, 1.964, 21.65], [5.862, 8.523, 19.956], [5.96, 10.666, 16.485], [9.229, 3.376, 22.131], [4.077, 5.326, 19.707], [3.978, 1.965, 21.65], [5.734, 8.628, 22.123], [9.27, 8.369, 20.006], [3.983, 0.711, 23.232], [3.986, 9.744, 21.838], [1.31, 8.646, 18.89], [5.518, 9.685, 18.302], [0.481, 4.491, 21.84], [10.078, 4.373, 12.312], [1.774, 10.36, 16.392], [5.309, 3.626, 15.002], [10.112, 9.1, 16.765], [3.92, 2.029, 19.452], [1.171, 2.485, 12.005], [2.246, 6.382, 19.661], [3.493, 4.862, 10.891], [7.784, 1.996, 15.492], [3.543, 1.82, 14.579], [8.491, 9.978, 14.402], [2.048, 8.32, 12.264], [9.616, 0.536, 19.763], [8.215, 10.329, 16.389], [1.127, 3.024, 16.329], [0.508, 3.6, 18.8], [5.658, 6.407, 15.638], [9.144, 6.18, 16.553]]}, "run_times": ["melt and quench of 2 cells with the learned potential PET-MAD, 64 runs (162 atoms): 2,210 to 11,181 s each on 4 vCPUs (AMD EPYC, Intel Xeon).", "r²SCAN relaxation, 127 runs (162 atoms): 112 to 1,257 s each on 16 vCPUs (AMD EPYC, Intel Xeon).", "HSE06 single point, 4 runs (162 atoms): 539 to 985 s each on 16 vCPUs (AMD EPYC, Intel Xeon)."]}